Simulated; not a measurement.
{"fragment": "SiI2N(CH3)2", "formula": "SiC2H6NI2", "face": "tetragonal MoSi₂(110)", "about": "Part of a network of reactions for the thermal atomic layer deposition of MoSi2 on itself. The slab was cut from the crystal at rev-vdW-DF2's lattice (a = 3.215, c = 7.867 Å), and is 6.8 Å thick, with its lowest 50% of atoms held and Mo and Si outermost. In rev-vdW-DF2 its surface energy is 8% above that of the lowest face that was tried, (112), at chemical potentials midway between those of the film's equilibria with its two neighbouring solids. In rev-vdW-DF2's tests of this slab with Cl, CO and an adatom, a finer k-mesh than the energies' moved an energy of adsorption by up to 0.005 eV (0.2%), a wider cell (where the site was the same) by 0.007 eV (0.3%), and more held layers by 0.04 eV (2.1%), where the percentages are of those energies' mean size. The film is taken to be this form of the crystal, though it may grow in another, or be amorphous.", "method": "Plane-wave PAW DFT. rev-vdW-DF2 made the structures and vibrations, from starts that learned potentials proposed, and r²SCAN+rVV10, optB88-vdW and RPBE are single points on those structures. optB88-vdW is close kin to rev-vdW-DF2, so their agreement shows little, and RPBE has no dispersion, so it binds large fragments too weakly. A star marks what is adsorbed. Each fragment is alone in its cell on a clean face, where a film that grows is crowded and rough. Energies are electronic, with no zero-point energy unless they say so. The slab is Mo28Si56, with its lowest 42 atoms held, in a cell of 1.25 nm² by 25 Å, with a dipole correction. Its k-mesh is 2×2 shifted for structures and 3×3 for energies, which are extrapolated from a Gaussian smearing of 0.2 eV. Each energy had a search for lower electronic states. rev-vdW-DF2's also tested for a magnet, and the other methods have spin only where it found one. Free molecules and solids were relaxed in rev-vdW-DF2 too, in cells and meshes of their own, and each method has one cutoff for them and the slab. Atoms count as bonded within 1.22 times the sum of their covalent radii plus 0.1 Å, and hollows of different stacking aren't told apart. Wavenumbers are with the slab held still, so by the reduced mass the stretch of a bond to one of its atoms is too low, by up to about half where that atom is much the lighter.", "search": "The learned potential PET-MAD relaxed 112 starts, which were made by docking it at random sites. It then tried 96 changes to the lowest. Another learned potential relaxed 144 more starts. DFT relaxed 5 of the proposed structures.", "known_errors": ["Against 9 binding energies of H, O and small molecules on Ru, Rh and Ir, derived from measurements, the mean absolute error was 0.33 eV (29% of the mean size) in rev-vdW-DF2, 0.49 (43%) in r²SCAN+rVV10, 0.33 (29%) in optB88-vdW and 0.29 (25%) in RPBE. In rev-vdW-DF2, all of them were too strong. RPBE's error is mostly that of NH₃ and two alkanes, which it binds too weakly or not at all. In rev-vdW-DF2, 7 differences between them of over 0.2 eV (0.61 on average) were 25% off, and 100% had the right sign. So rev-vdW-DF2 missed our pass mark (0.2 eV and 25%, with differences under 50% off and 85% right in sign). Trends between faces are barely tested. No measured case had a halogen, a precursor or a large ligand, or was on Mo or a compound.", "A random 75 early fragments were searched again, about three times as hard and from another seed. In rev-vdW-DF2 that found a state over 0.1 eV lower (3% of a mean formation energy) in 6 of them, by at most 0.8 eV. The larger ones among them had had about 50 to 65 starts on PET-MAD, where later ones have 112."], "first_starts_that_became_something_else_on_PET-MAD": {"SiIN(CH3)2* + I*": 42, "SiN(CH3)2* + 2 I*": 23}, "in_rev-vdW-DF2": {"bonded": "Si to 1 Mo and 1 Si; I to 1 Mo (×2)", "bonds_to_the_slab_Å": {"Si10–Mo(s)": [2.46], "Si10–Si(s)": [2.92], "I11–Mo(s)": [2.88], "I12–Mo(s)": [2.88]}, "own_bonds_Å": {"C1–N5": 1.45, "N5–C6": 1.46, "N5–Si10": 1.71, "Si10–I11": 2.92, "Si10–I12": 2.95}, "bader_charge_e": -0.41, "bader_charges_e": {"C1": 0.35, "N5": -1.46, "C6": 0.34, "Si10": 1.08, "I11": -0.38, "I12": -0.39}, "work_function_eV": {"clean": 4.45, "with_it": 4.18}, "d_band_centre_of_the_bonded_atoms_when_clean_eV": -0.11, "largest_move_of_a_slab_atom_Å": 0.13, "wavenumbers_cm-1": "33 38 48 56 69 71 87 97 104 105 124 178 191 203 280 319 380 671 969 1048 1072 1121 1151 1270 1391 1417 1421 1433 1443 1464 2892 2899 2937 2945 3001 3027", "poses_and_their_eV_above_it_on_the_structures_mesh": [["Si to 1 Mo and 1 Si; I to 1 Mo (×2)", 0.0], ["Si to 1 Mo and 1 Si; I to 1 Mo (×2)", 0.02], ["N to 1 Mo; Si to 1 Mo and 1 Si; I to 1 Mo (×2)", 0.41]], "structure_Å": "C1 0.00 0.00 5.08; H2 -0.12 0.91 5.69; H3 -0.40 -0.86 5.65; H4 1.07 -0.16 4.91; N5 -0.70 0.14 3.81; C6 -2.14 0.35 3.95; H7 -2.61 -0.50 4.49; H8 -2.61 0.44 2.96; H9 -2.34 1.28 4.52; Si10 -0.01 0.02 2.25; I11 2.43 1.55 2.70; I12 1.70 -2.34 2.70; Si(s) 1.65 -0.31 -0.13; Mo(s) -0.88 0.19 -0.05; Mo(s) 3.29 1.67 -0.05; Mo(s) 2.44 -2.75 -0.06"}, "doubts": ["Some of these results are doubtful; see the notes after them."], "notes_on_the_results": {"doubts": ["In DFT 2 of its 5 starts didn't stay whole, and the lowest of those became SiIN(CH3)2* + I*, so this minimum may be a high and short-lived one, whose energy is no guide to how strongly the face binds it."]}, "run_times": ["a search for a fragment's poses with the learned potential PET-MAD (96 atoms): 767 s on 16 vCPUs (AMD EPYC).", "relaxations with a learned potential, and not DFT (96 atoms): 21 s on one shared H100.", "rev-vdW-DF2 relaxation of a slab, 6 runs (84 to 96 atoms): 23 to 522 s each on 16 vCPUs (AMD EPYC, Intel Xeon).", "rev-vdW-DF2 single point on a slab, with a search for lower electronic states, 3 runs (84 to 96 atoms): 23 to 313 s each on 16 vCPUs (AMD EPYC).", "r²SCAN+rVV10 single point on a slab, with a search for lower electronic states, 2 runs (84 to 96 atoms): 89 to 147 s each on 16 vCPUs (AMD EPYC).", "optB88-vdW single point on a slab, with a search for lower electronic states, 2 runs (84 to 96 atoms): 34 to 50 s each on 16 vCPUs (AMD EPYC).", "RPBE single point on a slab, with a search for lower electronic states, 2 runs (84 to 96 atoms): 37 to 46 s each on 16 vCPUs (AMD EPYC).", "rev-vdW-DF2 force constants of an adsorbate by finite differences in the DFT code, 2 runs (96 atoms): 503 to 570 s each on 16 vCPUs (AMD EPYC)."]}